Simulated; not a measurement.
{"formula": "WSi2", "space_group": "I4/mmm", "property": "relaxed structure and ground state", "method": {"name": "vdW-DF2", "program": "VASP 6.6.1", "in_general": "The crystal is relaxed with density functional theory in VASP, a plane-wave PAW code, using vdW-DF2, a nonlocal van der Waals functional, with spin. DFT starts from a learned potential's guess (PET-MAD or PET-OMat) where that lies near the starting structure, and from the starting structure too where the guess goes far. A few collinear magnetic orders are tried wherever a moment survives, and the relaxation keeps the starting symmetry unless such an order lowers it. All this is at 0 K, for perfectly ordered crystals, without zero-point energy, spin–orbit coupling or a Hubbard U. VASP gives the energies, forces and stresses, and our own optimiser moves the atoms and the cell, with the stress corrected for the finite cutoff."}, "values": {"volume_Å3_per_atom": 14.47, "density_g_per_cm3": 9.18, "formation_energy_eV_per_atom": 0.11, "band_gap_eV": 0.0, "magnetic_order": "none"}, "structure": {"cell": {"a": 3.297, "c": 7.987}, "sites": [["W", "2a", 0, 0, 0], ["Si", "4e", 0, 0, 0.3358]], "relaxed_in": "vdW-DF2", "starting_structure": "a measured one from the Crystallography Open Database", "before_relaxation": {"space_group": "I4/mmm", "cell": {"a": 3.214, "c": 7.83}, "sites": [["W", "2a", 0, 0, 0], ["Si", "4e", 0, 0, 0.3347]]}}, "measured": ["Measured at an unlisted temperature: a = 3.214 Å and c = 7.830 Å (Materials Research Society Symposia Proceedings 646 N4.3.1, 2001; COD 1532195). The relaxed volume is 7.3% larger. In the measured cell, the relaxed fractional coordinates put every atom within 0.01 Å of its measured place."], "notes_on_the_results": {"notes": ["Relaxed WSi₂: space group I4/mmm, 3 atoms in the primitive cell, 14.47 Å³ per atom, 9.18 g/cm³", "Neighbours: W has 10 Si (8 at 2.67 and 2 at 2.68 Å) and 4 W at 3.30 Å. Si has 5 Si (1 at 2.62 and 4 at 2.70 Å) and 5 W (4 at 2.67 and 1 at 2.68 Å).", "Formation energy: 0.110 eV per atom, from bcc W (space group Im-3m) and Si (space group Fd-3m).", "Magnetism: no moments. No lower state came from starting with parallel spins.", "Band gap (vdW-DF2): none, so it is a metal. Its electrons could fill whole bands, but these overlap the next by at least 1.07 eV. The density of states at the Fermi level, averaged over about 0.1 eV, is 0.09 per eV per atom."]}, "run_times": {"this_calculation": ["VASP, vdW-DF2 single point, 3 runs (3 atoms, light settings): from 10 s (512 k-points) to 25 s (512 k-points, spin-polarised) on 16 vCPUs (AMD EPYC), summing to 53 s.", "The learned potential PET-OMat, finite-difference Hessian to precondition DFT's relaxation, 2 runs (3 atoms): 13 s each on 4 vCPUs (AMD EPYC).", "VASP, vdW-DF2 relaxation, 2 runs (3 atoms): 42 s (512 k-points, 4 steps) and 86 s (3,087 k-points, 3 steps) on 16 vCPUs.", "VASP, vdW-DF2 single point with band energies (3 atoms, 972 k-points, bands at 284 k-points): 29 s on 16 vCPUs (Intel Xeon).", "Together these used 58 vCPU-minutes."]}}